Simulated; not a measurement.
{"formula": "Ti4Co7Ge6", "space_group": "Im-3m", "property": "phonon spectrum", "method": {"name": "harmonic phonons by finite displacements in r²SCAN", "program": "The DFT code for the forces and phonopy 4.13 for the interpolation, with our own scripts for the force constants and sums", "known_error": "In our tests on crystals that r²SCAN makes magnetic metals, the highest optical frequency at Γ, without any longitudinal shift, was typically 4% from the measured one and at worst 19% (12 crystals), but it gave a stable ferromagnet (hcp Co) a large imaginary mode in two programs."}, "notes": ["The force constants are from frozen waves at 4 distinct wavevectors, on a superlattice that is at least 13 Å across.", "Its magnetic state has less symmetry than its space group, as has any distortion that comes with it, which can split modes, and where it makes two kinds of one named point, the softer is listed.", "The electrons are smeared by 0.15 eV, which weakens any anomaly that comes from the Fermi surface.", "The sums over the modes are given whether or not the crystal survives to each temperature, and leave out anharmonicity, thermal expansion, the electrons' part and the spins' part.", "The forces are those of its calculated ferrimagnetic order at 0 K.", "The k-points can move a metal's low modes far: in our tests a denser mesh raised one by half in one metal, and made a large imaginary one real in another.", "The spectrum is that of this magnetic state, and weak moments that the real metal lacks could hide an instability.", "An instability that the Fermi surface causes between the calculated wavevectors could be missed, as could a weak one to a uniform strain.", "The Debye temperature is that of a Debye spectrum with the same mean frequency, and can lie far from the usual one, which rests on the sound waves.", "The dispersion's lines are in the reciprocal axes of the conventional cell, and run from Γ up to the wave that doubles the primitive cell. A point with * is interpolated, which is least sure for the lowest branches, and can make a real mode imaginary. The moments make some equivalent directions unlike. Each line is only one of those, and its indices don't say which.", "The remaining notes are on the crystal's structure and ground state.", "r²SCAN puts the magnetic metals Cr, Fe and Co too low in energy beside many of their compounds, so one that has been made can seem unstable, most of all where that element is among its competing phases.", "r²SCAN can give a metal moments that are too large, or that the real one lacks, and can choose the wrong order."], "caution": "Some of these results are doubtful; see the notes after them.", "values": {"has_imaginary_modes": false, "highest_frequency_cm-1": 354, "optical_frequencies_at_gamma_cm-1": [69, 75, 75, 130, 130, 133, 138, 138, 143, 168, 174, 174, 186, 190, 191, 193, 194, 194, 197, 201, 201, 205, 212, 212, 220, 228, 231, 231, 234, 243, 243, 243, 257, 259, 261, 261, 263, 265, 273, 273, 280, 281, 281, 323, 323, 326, 330, 334], "frequencies_at_zone_boundary_cm-1": {"N": [70, 78, 94, 106, 118, 122, 126, 133, 135, 140, 145, 146, 152, 153, 163, 164, 175, 176, 176, 183, 185, 194, 195, 198, 202, 202, 206, 210, 228, 228, 238, 243, 244, 249, 257, 262, 265, 265, 266, 268, 273, 274, 276, 280, 284, 290, 292, 322, 322, 323, 345], "H": [75, 75, 77, 109, 109, 115, 133, 133, 136, 140, 141, 141, 164, 174, 174, 178, 182, 186, 186, 193, 193, 195, 203, 208, 210, 210, 211, 212, 212, 213, 221, 221, 229, 232, 247, 248, 267, 267, 269, 274, 274, 274, 288, 288, 292, 293, 303, 312, 312, 317, 354]}, "dispersion_cm-1": {"(ζ, 0, 0)": {"ζ = 0": [0, 0, 0, 69, 75, 75, 130, 130, 133, 138, 138, 143, 168, 174, 174, 186, 190, 191, 193, 194, 194, 197, 201, 201, 205, 212, 212, 220, 228, 231, 231, 234, 243, 243, 243, 257, 259, 261, 261, 263, 265, 273, 273, 280, 281, 281, 323, 323, 326, 330, 334], "ζ = 1/2*": [74, 74, 83, 83, 123, 124, 130, 133, 133, 139, 144, 152, 152, 153, 155, 155, 183, 183, 183, 186, 191, 191, 195, 200, 203, 203, 203, 206, 226, 231, 231, 234, 250, 250, 250, 261, 262, 264, 264, 271, 275, 275, 275, 277, 277, 280, 308, 318, 318, 335, 343], "ζ = 1": [75, 75, 77, 109, 109, 115, 133, 133, 136, 140, 141, 141, 164, 174, 174, 178, 182, 186, 186, 193, 193, 195, 203, 208, 210, 210, 211, 212, 212, 213, 221, 221, 229, 232, 247, 248, 267, 267, 269, 274, 274, 274, 288, 288, 292, 293, 303, 312, 312, 317, 354]}, "(ζ, ζ, 0)": {"ζ = 0": [0, 0, 0, 69, 75, 75, 130, 130, 133, 138, 138, 143, 168, 174, 174, 186, 190, 191, 193, 194, 194, 197, 201, 201, 205, 212, 212, 220, 228, 231, 231, 234, 243, 243, 243, 257, 259, 261, 261, 263, 265, 273, 273, 280, 281, 281, 323, 323, 326, 330, 334], "ζ = 1/4*": [53, 54, 80, 81, 92, 95, 128, 133, 137, 139, 144, 145, 147, 161, 165, 173, 181, 184, 186, 190, 192, 193, 194, 196, 206, 210, 219, 223, 226, 228, 232, 235, 239, 253, 257, 258, 258, 262, 263, 269, 271, 274, 274, 277, 277, 279, 313, 319, 321, 336, 338], "ζ = 1/2": [72, 77, 93, 103, 108, 120, 124, 129, 132, 141, 144, 149, 153, 155, 161, 163, 174, 177, 179, 185, 185, 191, 193, 197, 197, 201, 213, 215, 229, 230, 232, 242, 243, 249, 256, 262, 263, 267, 269, 270, 270, 275, 275, 280, 283, 289, 292, 315, 317, 340, 340]}, "(ζ, ζ, ζ)": {"ζ = 0": [0, 0, 0, 69, 75, 75, 130, 130, 133, 138, 138, 143, 168, 174, 174, 186, 190, 191, 193, 194, 194, 197, 201, 201, 205, 212, 212, 220, 228, 231, 231, 234, 243, 243, 243, 257, 259, 261, 261, 263, 265, 273, 273, 280, 281, 281, 323, 323, 326, 330, 334], "ζ = 1/2*": [73, 79, 79, 117, 119, 120, 120, 121, 135, 135, 139, 139, 141, 148, 165, 165, 171, 178, 179, 192, 197, 202, 209, 210, 213, 213, 217, 217, 220, 221, 221, 227, 227, 249, 254, 259, 260, 260, 264, 264, 268, 281, 287, 290, 290, 291, 294, 294, 323, 341, 341], "ζ = 1": [75, 75, 77, 109, 109, 115, 133, 133, 136, 140, 141, 141, 164, 174, 174, 178, 182, 186, 186, 193, 193, 195, 203, 208, 210, 210, 211, 212, 212, 213, 221, 221, 229, 232, 247, 248, 267, 267, 269, 274, 274, 274, 288, 288, 292, 293, 303, 312, 312, 317, 354]}}, "density_of_states": {"bin_width_cm-1": 20, "percent_of_modes": [0, 0, 0, 4, 3, 4, 9, 8, 7, 13, 8, 8, 8, 14, 6, 3, 4, 2]}, "mean_frequency_cm-1": 208, "mean_frequency_by_element_cm-1": {"Ti": 199, "Co": 215, "Ge": 206}, "debye_temperature_of_the_mean_frequency_K": 399, "widest_gap_cm-1": 0, "zero_point_energy_meV_per_atom": 38.7, "vibrational_free_energy_meV_per_atom": {"50 K": 39, "100 K": 36, "200 K": 23, "298 K": -1, "600 K": -117, "1000 K": -328}, "vibrational_entropy_J_per_K_mol_atoms": {"50 K": 1.5, "100 K": 7.2, "200 K": 19.0, "298 K": 27.7, "600 K": 44.3, "1000 K": 56.8}, "isochoric_heat_capacity_J_per_K_mol_atoms": {"50 K": 4.1, "100 K": 12.8, "200 K": 20.5, "298 K": 22.8, "600 K": 24.4, "1000 K": 24.7}, "isochoric_specific_heat_at_298_K_J_per_g_K": 0.372, "mean_on_site_force_constant_N_per_m": {"Ti": 123, "Co": 177, "Ge": 205}, "rms_displacement_along_one_axis_at_298_K_Å": {"Ti": 0.082, "Co": 0.066, "Ge": 0.066}, "rms_displacement_along_one_axis_at_0_K_Å": {"Ti": 0.046, "Co": 0.039, "Ge": 0.037}}, "structure": {"cell": {"a": 7.613}, "sites": [["Ti", "8c", 0.25, 0.25, 0.25], ["Co", "2a", 0, 0, 0], ["Co", "12d", 0.25, 0, 0.5], ["Ge", "12e", 0.3117, 0, 0]], "relaxed_in": "r²SCAN", "starting_structure": "a calculated one from the Materials Project"}, "ground_state": {"method": "r²SCAN", "program": "dft", "energy_above_hull_meV_per_atom": 30, "magnetic_order": "ferrimagnetic"}, "notes_on_the_results": {"notes": ["Those differ slightly, which adds to the error of any difference between the runs, and can by itself fail a check.", "The zone's boundary is listed only where a wave doubles the cell. The softest mode there has 43% of its kinetic energy on Ge, 38% on Ti and 19% on Co. Ti moves furthest.", "The spectrum has no gap wider than 6 cm⁻¹.", "The remaining notes are on the crystal's structure and ground state.", "In its magnetic order, a distortion strains the crystal by up to 0.3% and shifts atoms by up to 0.02 Å, which is averaged out in the structure that is given."]}, "run_times": {"this_property": ["r²SCAN single point, 26 runs (spin-polarised): from 32 s (17 atoms, 8×8×8 k-mesh) to 12 min (34 atoms, 256 k-points) on 16 vCPUs (AMD EPYC), summing to 2.7 h.", "r²SCAN single point, 20 runs (34 atoms, 256 k-points, spin-polarised): 48 min to 2.4 h each on 16 vCPUs (AMD EPYC), summing to 33 h.", "phonopy, phonon spectrum and thermal properties from given force constants (17 atoms): 2 s on 4 vCPUs (AMD EPYC).", "phonopy, phonon density of states from given force constants (17 atoms): 2 s on 4 vCPUs (AMD EPYC).", "phonopy, phonon dispersion from given force constants (17 atoms): 2 s on 4 vCPUs (AMD EPYC).", "Together these used 571 vCPU-hours."]}}